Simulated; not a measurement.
{"series": "Monolayers of SnS's type, with X and Se above, Pb and Te below", "what_changes": "the element X", "about": "These values are gathered from the members' own records, and the series may have further members that aren't given here. A pair of members is compared in the methods that have both. The methods disagree on it if two put it in opposite orders, each by more than any stated margin, and it's otherwise too close to tell if one is within that margin. Signs are counted likewise. A percentage is null where the mean size is within the margin. Agreement between methods doesn't show that they're right.", "quantities": [{"quantity": "the size of the polarisation along x, in pC/m", "methods_and_checks": ["Plane-wave PAW DFT in VASP, for free-standing layers with static nuclei, each in its method's own structure. Any values in HSE06 or the RPA are instead single points on the r²SCAN+rVV10 structures. Each layer's type of structure is assumed, and it may never have been made in that form. The layer has two puckered planes, in a rectangular cell of 4 atoms. Its polar shift is the metals' along x (armchair), against the chalcogens that they face across the layer. The barrier is the top of the path over the polar form, with that form's lattice held. A free lattice could instead turn its polar axis by way of the form with the shift along the diagonal, which lies far lower. Polarisations, energies and gaps weren't checked against measurements. r²SCAN+rVV10's polar displacements are 21% off those measured in bulk crystals."], "members": [{"member": "PbSnSeTe (Sn and Se above, Pb and Te below)", "note": "In r²SCAN+rVV10 another form lies lower. In LDA its energies are single points with 20×20 k-points, which is finer than in most cases.", "r²SCAN+rVV10": 235.0, "r²SCAN": 252.0, "PBEsol": 182.0, "LDA": 182.0, "HSE06": 231.0}, {"member": "Pb₂SeTe (Pb and Se above, Pb and Te below)", "note": "In PBEsol its energies are single points with 20×20 k-points, which is finer than in most cases.", "r²SCAN+rVV10": 123.0, "r²SCAN": 143.0, "PBEsol": 60.0, "HSE06": 122.0, "LDA": 0.0}], "agreement": {"margin": 2.0, "all methods": {"on_each_member's_sign": {"agree": 1, "disagree": 0, "too_close_to_tell": 1}, "on_each_pair's_order": {"agree": 1, "disagree": 0}}, "r²SCAN against r²SCAN+rVV10": {"on_each_member's_sign": {"agree": 2, "disagree": 0}, "on_each_pair's_order": {"agree": 1, "disagree": 0}, "mean_difference": 18.5, "mean_absolute_difference_as_percent_of_the_mean_size": 10.3, "mean_absolute_difference_in_changes_between_members_as_percent_of_their_mean_size": 2.7}, "PBEsol against r²SCAN+rVV10": {"on_each_member's_sign": {"agree": 2, "disagree": 0}, "on_each_pair's_order": {"agree": 1, "disagree": 0}, "mean_difference": -58.0, "mean_absolute_difference_as_percent_of_the_mean_size": 32.4, "mean_absolute_difference_in_changes_between_members_as_percent_of_their_mean_size": 8.9}, "LDA against r²SCAN+rVV10": {"on_each_member's_sign": {"agree": 1, "disagree": 0, "too_close_to_tell": 1}, "on_each_pair's_order": {"agree": 1, "disagree": 0}, "mean_difference": -88.0, "mean_absolute_difference_as_percent_of_the_mean_size": 49.2, "mean_absolute_difference_in_changes_between_members_as_percent_of_their_mean_size": 62.5}, "HSE06 against r²SCAN+rVV10": {"on_each_member's_sign": {"agree": 2, "disagree": 0}, "on_each_pair's_order": {"agree": 1, "disagree": 0}, "mean_difference": -2.5, "mean_absolute_difference_as_percent_of_the_mean_size": 1.4, "mean_absolute_difference_in_changes_between_members_as_percent_of_their_mean_size": 2.7}}}, {"quantity": "the barrier to uniform reversal with the lattice held, in meV per cell", "methods_and_checks": ["Plane-wave PAW DFT in VASP, for free-standing layers with static nuclei, each in its method's own structure. Any values in HSE06 or the RPA are instead single points on the r²SCAN+rVV10 structures. Each layer's type of structure is assumed, and it may never have been made in that form. The layer has two puckered planes, in a rectangular cell of 4 atoms. Its polar shift is the metals' along x (armchair), against the chalcogens that they face across the layer. The barrier is the top of the path over the polar form, with that form's lattice held. A free lattice could instead turn its polar axis by way of the form with the shift along the diagonal, which lies far lower. Polarisations, energies and gaps weren't checked against measurements. r²SCAN+rVV10's polar displacements are 21% off those measured in bulk crystals."], "members": [{"member": "PbSnSeTe (Sn and Se above, Pb and Te below)", "note": "In r²SCAN+rVV10 another form lies lower. In LDA its energies are single points with 20×20 k-points, which is finer than in most cases.", "r²SCAN+rVV10": 72.31, "r²SCAN": 94.04, "PBEsol": 21.59, "LDA": 18.06, "HSE06": 71.86}, {"member": "Pb₂SeTe (Pb and Se above, Pb and Te below)", "note": "In PBEsol its energies are single points with 20×20 k-points, which is finer than in most cases.", "r²SCAN+rVV10": 5.5, "r²SCAN": 10.43, "PBEsol": 0.22, "HSE06": 6.34}], "agreement": {"margin": 0.5, "all methods": {"on_each_member's_sign": {"agree": 1, "disagree": 0, "too_close_to_tell": 1}, "on_each_pair's_order": {"agree": 1, "disagree": 0}}, "r²SCAN against r²SCAN+rVV10": {"on_each_member's_sign": {"agree": 2, "disagree": 0}, "on_each_pair's_order": {"agree": 1, "disagree": 0}, "mean_difference": 13.3, "mean_absolute_difference_as_percent_of_the_mean_size": 34.3, "mean_absolute_difference_in_changes_between_members_as_percent_of_their_mean_size": 25.1}, "PBEsol against r²SCAN+rVV10": {"on_each_member's_sign": {"agree": 1, "disagree": 0, "too_close_to_tell": 1}, "on_each_pair's_order": {"agree": 1, "disagree": 0}, "mean_difference": -28.0, "mean_absolute_difference_as_percent_of_the_mean_size": 72.0, "mean_absolute_difference_in_changes_between_members_as_percent_of_their_mean_size": 68.0}, "HSE06 against r²SCAN+rVV10": {"on_each_member's_sign": {"agree": 2, "disagree": 0}, "on_each_pair's_order": {"agree": 1, "disagree": 0}, "mean_difference": 0.195, "mean_absolute_difference_as_percent_of_the_mean_size": 1.7, "mean_absolute_difference_in_changes_between_members_as_percent_of_their_mean_size": 1.9}}}, {"quantity": "the energy with no polar shift over the polar form's, on that form's lattice, in meV per cell", "methods_and_checks": ["Plane-wave PAW DFT in VASP, for free-standing layers with static nuclei, each in its method's own structure. Any values in HSE06 or the RPA are instead single points on the r²SCAN+rVV10 structures. Each layer's type of structure is assumed, and it may never have been made in that form. The layer has two puckered planes, in a rectangular cell of 4 atoms. Its polar shift is the metals' along x (armchair), against the chalcogens that they face across the layer. The barrier is the top of the path over the polar form, with that form's lattice held. A free lattice could instead turn its polar axis by way of the form with the shift along the diagonal, which lies far lower. Polarisations, energies and gaps weren't checked against measurements. r²SCAN+rVV10's polar displacements are 21% off those measured in bulk crystals."], "members": [{"member": "PbSnSeTe (Sn and Se above, Pb and Te below)", "note": "In r²SCAN+rVV10 another form lies lower. In LDA its energies are single points with 20×20 k-points, which is finer than in most cases.", "r²SCAN+rVV10": 125.39, "r²SCAN": 157.81, "PBEsol": 43.8, "LDA": 36.63, "HSE06": 121.6}, {"member": "Pb₂SeTe (Pb and Se above, Pb and Te below)", "note": "In PBEsol its energies are single points with 20×20 k-points, which is finer than in most cases.", "r²SCAN+rVV10": 11.84, "r²SCAN": 22.18, "PBEsol": 0.53, "LDA": 0.02, "HSE06": 14.31}], "agreement": {"margin": 0.5, "all methods": {"on_each_member's_sign": {"agree": 1, "disagree": 0, "too_close_to_tell": 1}, "on_each_pair's_order": {"agree": 1, "disagree": 0}}, "r²SCAN against r²SCAN+rVV10": {"on_each_member's_sign": {"agree": 2, "disagree": 0}, "on_each_pair's_order": {"agree": 1, "disagree": 0}, "mean_difference": 21.4, "mean_absolute_difference_as_percent_of_the_mean_size": 31.2, "mean_absolute_difference_in_changes_between_members_as_percent_of_their_mean_size": 19.4}, "PBEsol against r²SCAN+rVV10": {"on_each_member's_sign": {"agree": 2, "disagree": 0}, "on_each_pair's_order": {"agree": 1, "disagree": 0}, "mean_difference": -46.5, "mean_absolute_difference_as_percent_of_the_mean_size": 67.7, "mean_absolute_difference_in_changes_between_members_as_percent_of_their_mean_size": 61.9}, "LDA against r²SCAN+rVV10": {"on_each_member's_sign": {"agree": 1, "disagree": 0, "too_close_to_tell": 1}, "on_each_pair's_order": {"agree": 1, "disagree": 0}, "mean_difference": -50.3, "mean_absolute_difference_as_percent_of_the_mean_size": 73.3, "mean_absolute_difference_in_changes_between_members_as_percent_of_their_mean_size": 67.8}, "HSE06 against r²SCAN+rVV10": {"on_each_member's_sign": {"agree": 2, "disagree": 0}, "on_each_pair's_order": {"agree": 1, "disagree": 0}, "mean_difference": -0.66, "mean_absolute_difference_as_percent_of_the_mean_size": 4.6, "mean_absolute_difference_in_changes_between_members_as_percent_of_their_mean_size": 5.5}}}, {"quantity": "the polar shift along x, in Å", "methods_and_checks": ["Plane-wave PAW DFT in VASP, for free-standing layers with static nuclei, each in its method's own structure. Any values in HSE06 or the RPA are instead single points on the r²SCAN+rVV10 structures. Each layer's type of structure is assumed, and it may never have been made in that form. The layer has two puckered planes, in a rectangular cell of 4 atoms. Its polar shift is the metals' along x (armchair), against the chalcogens that they face across the layer. The barrier is the top of the path over the polar form, with that form's lattice held. A free lattice could instead turn its polar axis by way of the form with the shift along the diagonal, which lies far lower. Polarisations, energies and gaps weren't checked against measurements. r²SCAN+rVV10's polar displacements are 21% off those measured in bulk crystals."], "members": [{"member": "PbSnSeTe (Sn and Se above, Pb and Te below)", "note": "In r²SCAN+rVV10 another form lies lower. In LDA its energies are single points with 20×20 k-points, which is finer than in most cases.", "r²SCAN+rVV10": 0.322, "r²SCAN": 0.358, "PBEsol": 0.23, "LDA": 0.218}, {"member": "Pb₂SeTe (Pb and Se above, Pb and Te below)", "note": "In PBEsol its energies are single points with 20×20 k-points, which is finer than in most cases.", "r²SCAN+rVV10": 0.167, "r²SCAN": 0.201, "PBEsol": 0.073, "LDA": 0.028}], "agreement": {"margin": 0.01, "all methods": {"on_each_member's_sign": {"agree": 2, "disagree": 0}, "on_each_pair's_order": {"agree": 1, "disagree": 0}}, "r²SCAN against r²SCAN+rVV10": {"on_each_member's_sign": {"agree": 2, "disagree": 0}, "on_each_pair's_order": {"agree": 1, "disagree": 0}, "mean_difference": 0.035, "mean_absolute_difference_as_percent_of_the_mean_size": 14.3, "mean_absolute_difference_in_changes_between_members_as_percent_of_their_mean_size": 1.3}, "PBEsol against r²SCAN+rVV10": {"on_each_member's_sign": {"agree": 2, "disagree": 0}, "on_each_pair's_order": {"agree": 1, "disagree": 0}, "mean_difference": -0.093, "mean_absolute_difference_as_percent_of_the_mean_size": 38.0, "mean_absolute_difference_in_changes_between_members_as_percent_of_their_mean_size": 1.3}, "LDA against r²SCAN+rVV10": {"on_each_member's_sign": {"agree": 2, "disagree": 0}, "on_each_pair's_order": {"agree": 1, "disagree": 0}, "mean_difference": -0.122, "mean_absolute_difference_as_percent_of_the_mean_size": 49.7, "mean_absolute_difference_in_changes_between_members_as_percent_of_their_mean_size": 22.6}}}, {"quantity": "the gap, in eV", "methods_and_checks": ["Plane-wave PAW DFT in VASP, for free-standing layers with static nuclei, each in its method's own structure. Any values in HSE06 or the RPA are instead single points on the r²SCAN+rVV10 structures. Each layer's type of structure is assumed, and it may never have been made in that form. The layer has two puckered planes, in a rectangular cell of 4 atoms. Its polar shift is the metals' along x (armchair), against the chalcogens that they face across the layer. The barrier is the top of the path over the polar form, with that form's lattice held. A free lattice could instead turn its polar axis by way of the form with the shift along the diagonal, which lies far lower. Polarisations, energies and gaps weren't checked against measurements. r²SCAN+rVV10's polar displacements are 21% off those measured in bulk crystals."], "members": [{"member": "PbSnSeTe (Sn and Se above, Pb and Te below)", "note": "In r²SCAN+rVV10 another form lies lower. In LDA its energies are single points with 20×20 k-points, which is finer than in most cases.", "r²SCAN+rVV10": 1.381, "r²SCAN": 1.458, "PBEsol": 0.914, "LDA": 0.832, "HSE06": 1.581}, {"member": "Pb₂SeTe (Pb and Se above, Pb and Te below)", "note": "In PBEsol its energies are single points with 20×20 k-points, which is finer than in most cases.", "r²SCAN+rVV10": 1.333, "r²SCAN": 1.404, "PBEsol": 0.926, "LDA": 0.827, "HSE06": 1.524}], "agreement": {"margin": 0.02, "all methods": {"on_each_member's_sign": {"agree": 2, "disagree": 0}, "on_each_pair's_order": {"agree": 0, "disagree": 0, "too_close_to_tell": 1}}, "r²SCAN against r²SCAN+rVV10": {"on_each_member's_sign": {"agree": 2, "disagree": 0}, "on_each_pair's_order": {"agree": 1, "disagree": 0}, "mean_difference": 0.074, "mean_absolute_difference_as_percent_of_the_mean_size": 5.5, "mean_absolute_difference_in_changes_between_members_as_percent_of_their_mean_size": 12.5}, "PBEsol against r²SCAN+rVV10": {"on_each_member's_sign": {"agree": 2, "disagree": 0}, "on_each_pair's_order": {"agree": 0, "disagree": 0, "too_close_to_tell": 1}, "mean_difference": -0.437, "mean_absolute_difference_as_percent_of_the_mean_size": 32.2, "mean_absolute_difference_in_changes_between_members_as_percent_of_their_mean_size": 125.0}, "LDA against r²SCAN+rVV10": {"on_each_member's_sign": {"agree": 2, "disagree": 0}, "on_each_pair's_order": {"agree": 0, "disagree": 0, "too_close_to_tell": 1}, "mean_difference": -0.528, "mean_absolute_difference_as_percent_of_the_mean_size": 38.9, "mean_absolute_difference_in_changes_between_members_as_percent_of_their_mean_size": 89.6}, "HSE06 against r²SCAN+rVV10": {"on_each_member's_sign": {"agree": 2, "disagree": 0}, "on_each_pair's_order": {"agree": 1, "disagree": 0}, "mean_difference": 0.196, "mean_absolute_difference_as_percent_of_the_mean_size": 14.4, "mean_absolute_difference_in_changes_between_members_as_percent_of_their_mean_size": 18.7}}}]}